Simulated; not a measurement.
{"formula": "Ba2TaO5", "space_group": "Pnma", "property": "surface energy and band edges", "of": {"face": "(1 0 0)", "termination": "BaO2, with O at 0.44 Å, Ta at 1.04 Å and Ba at 2.38 Å beneath it as cut"}, "method": {"name": "r²SCAN on a slab, with HSE06 for the band edges that are marked so", "program": "dft", "known_error": "Magnets with a gap are untested, and on ten faces of other crystals ionisation energies were on average 0.8 eV too low in r²SCAN and 0.4 eV off in HSE06, and up to 1.7 and 1.1 too low."}, "notes": ["The slab was started in the crystal's magnetic order, and no other was tried at the face.", "The band edges are the crystal's own, and leave out the face's states in the gap.", "The moments are sizes, for each element's outermost atoms, however deep those lie. Each is within a sphere whose radius is about 0.4 of its atom's shortest bond, so a change in that bond at the face changes the value by that alone.", "The cut isn't flat, but goes round some atoms.", "The cut breaks 23.8 Ba–O (2.64 to 3.01 Å) bonds per nm², for the two new faces together.", "The slab's atoms weren't shaken in DFT, so any distortion that orders the orbitals at the face may have been missed. In our tests with a U on six faces whose ions have a choice of orbitals, shaking lowered two surface energies, by 12 and 23%.", "The slab is bare and stoichiometric. A learned potential (PET-OMat) chose its cut and starting positions, from which r²SCAN relaxed it, with its middle held. A reconstruction may have been missed.", "The values leave out spin–orbit coupling.", "The remaining notes are on the crystal's structure and ground state.", "Where the moments lie on non-metals, the gap in r²SCAN can be far narrower than a hybrid functional's.", "r²SCAN can choose the wrong magnetic order, or give one to a crystal that really has none."], "caution": "The crystal's structure or ground state is in some doubt; see the notes after the results.", "structure": {"cell": {"a": 7.632, "b": 5.863, "c": 11.457}, "sites": [["Ba", "4c", 0.0205, 0.25, 0.2165], ["Ba", "4c", 0.3346, 0.25, 0.9158], ["Ta", "4c", 0.3034, 0.25, 0.5623], ["O", "4a", 0, 0, 0], ["O", "4c", 0.2248, 0.25, 0.402], ["O", "4c", 0.4955, 0.25, 0.6763], ["O", "8d", 0.1685, 0.0059, 0.6171]], "relaxed_in": "r²SCAN", "starting_structure": "a calculated one from the Alexandria database", "slab": {"atoms": 96, "thickness_A": 22.9, "surface_cell": {"a": 5.86, "b": 11.46, "gamma": 90.0}}}, "values": {"surface_energy_J_per_m2": 0.66, "ionisation_energy_eV": 5.67, "electron_affinity_eV": 4.57, "ionisation_energy_hse06_eV": 6.45, "electron_affinity_hse06_eV": 4.2, "gap_at_face_eV": 0.77, "filled_surface_states_above_valence_top_eV": 0.32, "tensile_surface_stress_averaged_over_directions_N_per_m": 0.4, "outer_atoms_move_out_from_slab_middle_A": {"O": -0.22, "Ba": -0.19}, "moment_within_spheres_of_topmost_atoms_μB": {"O": 0.02}, "their_moment_within_spheres_in_the_crystal_μB": {"O": 0.01}}, "ground_state": {"method": "r²SCAN", "program": "dft", "energy_above_hull_meV_per_atom": 86, "magnetic_order": "ferromagnetic", "kind_of_order_is_decided_in_this_method": false}, "notes_on_the_results": {"notes": ["The remaining notes are on the crystal's structure and ground state.", "The magnetic order is undecided, since the lowest states are too close to rank with confidence."]}, "run_times": {"this_property": ["The learned potential PET-OMat, first guess at the structure, which DFT may not use (32 atoms): 11 s on 4 vCPUs (AMD EPYC).", "The learned potential PET-OMat, screening and relaxations of candidate slabs, 4 runs: from 2.1 min (at most 96 atoms, 1 face) to 16 min (at most 96 atoms, 11 faces) on 16 vCPUs (AMD EPYC), summing to 32 min.", "r²SCAN relaxation in a fixed cell, 6 runs (spin-polarised, cell with vacuum): from 31 s (32 atoms, 9 k-points, 7 steps) to 2.7 min (96 atoms, 8 k-points, 7 steps) on 16 vCPUs (AMD EPYC), summing to 10 min.", "r²SCAN single point, 15 runs (spin-polarised): from 16 s (32 atoms, 36 k-points) to 23 min (96 atoms, 40 k-points, cell with vacuum) on 16 vCPUs (AMD EPYC), summing to 39 min.", "r²SCAN single point (32 atoms, 6 k-points, spin-polarised, cell with vacuum): 61 s on 4 vCPUs (AMD EPYC).", "r²SCAN single point with band energies, 3 runs (spin-polarised, cell with vacuum): from 2.8 min (64 atoms, 12 k-points, bands at 22 k-points) to 6.4 min (96 atoms, 15 k-points, bands at 18 k-points) on 16 vCPUs (AMD EPYC), summing to 13 min.", "r²SCAN single point with band energies (32 atoms, 18 k-points, bands at 1 k-point, spin-polarised): 31 s on 4 vCPUs (AMD EPYC).", "HSE06 single point with band energies (32 atoms, 18 k-points, bands at 5 k-points, spin-polarised): 48 s on 16 vCPUs (AMD EPYC).", "HSE06 single point, 3 runs (6 k-points, spin-polarised, cell with vacuum): from 2.1 min (32 atoms) to 7.7 min (64 atoms) on 16 vCPUs (AMD EPYC), summing to 16 min.", "Together these used 30 vCPU-hours.", "These runs were for 4 cuts of its faces together."]}}